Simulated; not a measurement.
{"title": "A matched pair for the selective deposition of HfO₂: HfCp(NMe₂)₃, with pyridine as the inhibitor, on Cu(111) and on SiO₂", "precursor": "HfCp(NMe₂)₃ [(cyclopentadienyl)tris(dimethylamido)hafnium]", "inhibitor": "pyridine", "co-reactant": "H₂O [water]", "series": ["Selective deposition: each precursor, after pyridine, on two surfaces. The first is bare Cu(111), and the second is amorphous SiO₂ with 4.1 OH per nm²", "Selective deposition: HfCp(NMe₂)₃ [(cyclopentadienyl)tris(dimethylamido)hafnium], after each inhibitor, on two surfaces. The first is bare Cu(111), and the second is amorphous SiO₂ with 4.1 OH per nm²"], "method": "Plane-wave PAW DFT, on periodic slabs. Learned potentials quenched any glass and proposed the poses and paths, and r²SCAN+rVV10 refined the lowest, so it gives the structures, bond lengths and charges. The other functionals' energies are single points on those structures, with hybrids only where the slab has a gap. A lower pose or path may exist, and only a few sorts of first reaction were searched. On a layer those were up to three sorts at what is left of the surface, and one attack on the inhibitor.", "known_errors": "Such calculations failed our test of whether they predict a measured selectivity. A kinetic rule, which we fixed beforehand, turned their energies into a call of growth on one surface, on the other, or with no selectivity. It was right for 22 of 50 published cases (44%), where always saying “no selectivity” is right for 25. Of the 25 selective cases it got 6 and had 3 backwards, and it called 9 of the other 25 selective. Where all the functionals agreed it was right for 19 of 38. On 24 further cases it got 11, as does that same guess. This tests the slabs, the energies and that rule together, and says nothing of any one energy's accuracy. The simpler comparisons of rates that are given here weren't tested themselves, and neither they nor the methods' agreement should be read as a forecast of whether or where a film grows. Each surface is one small, ideal patch, which is taken to stay as it is. A rate is that of the most reactive site that was found, however scarce, so a face with few such sites can seem as reactive as one with many. Steps, grain boundaries, dirt, later reactions, the precursor's decomposition in the gas and the growth of nuclei are left out, so a ratio of first steps' rates isn't a film's selectivity. This method's transition states missed our check against measurements: r²SCAN+rVV10 put 18 of 19, mostly of small molecules on silicon and metals, lower against the gas than experiments do, and was off by 0.38 eV on average (76% of their mean size, or 3.7 decades in a rate at 250 °C), and rev-vdW-DF2 by 0.30 eV (59%). A second check judged r²SCAN+rVV10's mean errors by pass marks that we fixed beforehand. Its measurements are mostly of small molecules, and its desorptions mostly of weakly bound ones, near 200 K. The 55 free-energy barriers to desorption from metals were 22% off, mostly too high, which passes, but is no better than guessing one value for all (rev-vdW-DF2 was 30% off, mostly too low, and misses). Without Au and Ag r²SCAN+rVV10's error is 32%, which would miss. The 31 on bare oxides and graphite were 18% off, which passes (rev-vdW-DF2 was 29% off, and misses). The 20 prefactors of desorption were 1.5 decades off, mostly too high, which only just passes, but is no better than guessing one value for all. The 16 free-energy barriers to a first reaction on metals were 26% off, mostly too low, which misses (rev-vdW-DF2 was 26% off, mostly too low, and misses). The 14 free-energy barriers to a layer's decomposition on metals were 51% off, mostly too high, which misses, and is no better than guessing one value for all (rev-vdW-DF2 was 50% off, and misses). The worst was four times too high, in a perfect layer that left its fragments no free site, and 3 more layers gave no value. The 10 chances that a precursor reacts at a collision were 4.2 decades off, too high in 8, which misses, and is no better than guessing one value for all (rev-vdW-DF2 was 4.0 decades off, too high in 8, and misses). About half of those references are our estimates from the dose that saturates a face, whereas the calculation is for its best site. The 12 chances that H₂ or CH₄ reacts at a collision with a metal were 1.6 decades off, too high in 12, which passes (rev-vdW-DF2 was 1.0 decades off, too high in 10, and passes). The 43 full layers' densities were 27% off, which misses. On metals the outcome was right for 42 of 43 molecules that react on heating, and 18 of 27 that leave whole, which misses. Another 5 of its slowest cases hadn't ended. No rate was checked for a precursor of Mo, Ru or Hf, on a native oxide, or for any precursor on a layer. The SiO₂ slab isn't in its lowest form. The values here count from the slab as it was prepared, unless they say otherwise.", "definitions": "Energies are electronic ones, in eV, with no zero-point term. A binding energy, a top and a reaction energy count from the surface and the molecule apart, and are negative where they lie lower. A reaction's top is its highest saddle, or what stands in for one, and its products may lie higher still. Its barrier is that top above the whole molecule's bound state, as it's given. No barrier was searched between that state and the gas or a path's start, so the desorption barrier is taken as the binding's size. A reaction's values are those of the site where its path was followed, and its product may lie lower at another. A table of the fastest reaction's rates takes each method's own fastest at each temperature. But on a layer each reaction's way in from the gas was followed too, and gives the top where it's the harder step. A layer's loss counts from the intact layer, with any co-reactant apart. It's that of one of the better-held molecules, so a weaker one may go sooner, and the last ones later. A method that has no value for it is given r²SCAN+rVV10's in the fates. Those and the uptakes are a freshly dosed layer's, before any co-reactant. A star marks what is bound to the surface, and ·H a molecule or ligand that has taken up a hydrogen.", "rates": {"about": "Rates are by transition-state theory, from each named method's energies on r²SCAN+rVV10's structures, with a value for each temperature. The spread is the range of the methods' logarithms. rev-vdW-DF2 and optB88-vdW are close kin, so their agreement shows little. Gases are ideal, with their translation, rigid rotation, symmetry number and spin. Calculated vibrations are r²SCAN+rVV10's harmonic ones, of the whole molecule and of the surface's light atoms that it engages. A small imaginary one counts as real, and any under 50 cm⁻¹ is raised to that. Estimated vibrations come from a rule of ours, which turns a gas's rigid motions into soft vibrations and is fitted to calculated ones, so their prefactors are only typical ones. On 919 calculated states, most of them outside that fit, it misses the free energy's thermal part by 12% on average (about 13-fold in a rate at 280 °C), and by far more with bulky ligands, so it's shifted to match a like calculated state where there is one. For a bulky precursor that is bonded or reacting on an insulator's layer, that shift instead comes from fits of ours to how tightly its structure is held, made on about 4,000 calculated states. With each face left out in turn, they miss those states' thermal part by 5% on average (about threefold in a rate at 250 °C). They're less sure in the most crowded states, and at a top that is no saddle. On a conductor's layer the same fits are used, and are less sure, since they were made on insulators. They're corrected there by half of their mean miss on the clean face, for that precursor or else for others. Every site is taken to cover 0.2 nm², to match the calculated one, to ignore its neighbours and to trap each molecule that strikes it while it's empty. Desorption follows from that by detailed balance. “At once” marks a constant over kT/h, about 10¹³ s⁻¹, where this theory fails and no spread is given. A reaction's rate is how fast an unreacted site is converted for good, if that were its only reaction. A product can fall back until its by-product leaves, or until a further step uses it up, which is assumed to take a second. Only the time that a site spends unreacted is counted, so a rate can exceed that step's. A layer's group that leaves as a molecule counts as lost only once it's in the gas. An H atom that splits off an arriving molecule on a metal is assumed not to return. The rate includes the wait for a molecule, so it can't exceed the collisions, and methods that all reach that limit may still differ on the barrier. Tunnelling, other conformers and a weakly bound molecule's free gliding are left out, so the spread isn't the whole error. These are single steps on an ideal face, and not rates of growth.", "celsius": [150, 250, 350], "pressures_Pa": {"precursor": 10, "inhibitor": 100, "co-reactant": 100}}, "surfaces": {"Cu(111)": {"is": "bare Cu(111)", "work_function_eV": {"r²SCAN+rVV10": 4.93}}, "SiO₂": {"is": "amorphous SiO₂ with 4.1 OH per nm²", "note": "This is one patch of 1.5 nm² of one glass, whose sites differ from each other and from other patches'. It has strained small rings, and hollows about 5 Å deep.", "slab's_band_edges_from_the_vacuum_eV": {"r²SCAN+rVV10": {"highest_filled": -8.15, "lowest_empty": -1.93}, "HSE06-D3(BJ)": {"highest_filled": -9.09, "lowest_empty": -1.75}}}}, "precursor_on_the_clean_surfaces": {"Cu(111)": {"cell": "0.88 nm², 64 atoms before the gas, 4×4 k-points and 510 eV", "doubts": ["Some of these results are doubtful; see the notes after them."], "whole_molecule": {"held_by": "3 bonds between its N and the face's Cu and 3 bonds between its Hf and the face's Cu", "shortest_distances_Å": {"its N to the face's Cu": 2.24, "its Hf to the face's Cu": 3.09}, "its_most_stretched_bond": "Hf–N, by 4%", "bader_charge_of_the_bound_molecule_e": 0.0, "binding_energy_eV": {"r²SCAN+rVV10": -1.37, "rev-vdW-DF2": -0.8, "optB88-vdW": -1.01, "spread": "0.57 eV (42%)"}, "vibrations": "calculated", "desorption": {"log10_prefactor_per_second_at_250_C": 21.4, "log10_rate_constant_per_second": {"r²SCAN+rVV10": [5.9, 8.9, 10.8], "rev-vdW-DF2": [12.6, "at once", "at once"], "optB88-vdW": [10.1, 12.3, "at once"], "spread": [6.7, null, null]}}}, "fastest_reaction_by_r²SCAN+rVV10_at_250_C": {"equation": "HfCp(NMe₂)₃ → C₁₁H₂₂HfN₃* + H*, by C–H scission", "doubts": ["Some of these results are doubtful; see the notes after them."], "sort": "scission of one of its C–H bonds", "lengths_at_its_top_Å": {"C–H, parting": 1.83}, "bader_charge_of_the_gas's_atoms_at_its_end_e": 0.03, "barrier_eV": {"r²SCAN+rVV10": 0.72, "rev-vdW-DF2": 0.46, "optB88-vdW": 0.47, "spread": "0.26 eV (36%)"}, "reaction_energy_eV": {"r²SCAN+rVV10": -0.87, "rev-vdW-DF2": -0.5, "optB88-vdW": -0.7, "spread": "0.37 eV (43%)"}, "vibrations": "calculated", "log10_prefactor_per_second_at_250_C": 15.0, "notes_on_the_results": {"doubts": ["By r²SCAN+rVV10 at 250 °C its H could return within a second, so its rate holds only if that H is carried off."]}}, "log10_rate_of_the_fastest_reaction_per_site_per_second": {"r²SCAN+rVV10": [4.1, 3.9, 3.3], "rev-vdW-DF2": [2.5, 1.6, 0.9], "optB88-vdW": [4.0, 3.3, 2.5], "spread": [1.6, 2.3, 2.4]}, "other_reactions": [{"equation": "HfCp(NMe₂)₃ → Hf(C₅H₅)(NMe₂)₂* + NMe₂*", "doubts": ["Some of these results are doubtful; see the notes after them."], "r²SCAN+rVV10": {"reaction_energy_eV": -1.3}, "notes_on_the_results": {"doubts": ["At 250 °C its product mostly falls back.", "On its path the molecule comes near its periodic image, so the values include that contact."]}}, {"equation": "HfCp(NMe₂)₃ → Hf(NMe₂)₃* + C₅H₅*", "doubts": ["Some of these results are doubtful; see the notes after them."], "r²SCAN+rVV10": {"reaction_energy_eV": -1.75}, "notes_on_the_results": {"doubts": ["Another proposed path, which might be lower, came to nothing in DFT.", "On its path the molecule comes near its periodic image, so the values include that contact.", "Its reaction energy is that of a lower form of the product, to which no way was calculated."]}}], "notes_on_the_results": {"doubts": ["The bound molecule comes within 2.3 Å of its periodic image, so its energy includes that contact."]}}, "SiO₂": {"cell": "1.45 nm², 101 atoms before the gas, 1×1 k-points and 540 eV", "doubts": ["Some of these results are doubtful; see the notes after them."], "whole_molecule": {"held_by": "1 hydrogen bond between its N and the face's H", "shortest_distances_Å": {"its N to the face's H": 1.6}, "its_most_stretched_bond": "Hf–N, by 5%", "bader_charge_of_the_bound_molecule_e": 0.15, "binding_energy_eV": {"r²SCAN+rVV10": -1.3, "rev-vdW-DF2": -1.15, "optB88-vdW": -1.51, "HSE06-D3(BJ)": -1.37, "ωB97M-V": -1.32, "spread": "0.36 eV (28%)"}, "vibrations": "calculated", "desorption": {"log10_prefactor_per_second_at_250_C": 20.6, "log10_rate_constant_per_second": {"r²SCAN+rVV10": [6.2, 9.0, 10.9], "rev-vdW-DF2": [8.0, 10.4, 12.0], "optB88-vdW": [3.7, 6.9, 9.1], "HSE06-D3(BJ)": [5.4, 8.3, 10.3], "ωB97M-V": [6.0, 8.8, 10.7], "spread": [4.3, 3.5, 2.9]}}}, "fastest_reaction_by_r²SCAN+rVV10_at_250_C": {"equation": "O–H* + HfCp(NMe₂)₃ → O–Hf(C₅H₅)(NMe₂)₂* + HNMe₂", "sort": "exchange of its NMe₂ with the face's O–H", "lengths_at_its_top_Å": {"O–H, parting": 1.85, "H–N, forming": 1.02, "Hf–O, forming": 2.92}, "barrier_eV": "Its top lies below the bound state that is given.", "reaction_energy_with_the_by_product_in_the_gas_eV": {"r²SCAN+rVV10": -1.74, "rev-vdW-DF2": -1.66, "optB88-vdW": -1.95, "HSE06-D3(BJ)": -1.9, "ωB97M-V": -1.85, "spread": "0.29 eV (17%)"}, "desorption_barrier_of_the_by_product_eV": {"r²SCAN+rVV10": 0.58, "rev-vdW-DF2": 0.46, "optB88-vdW": 0.57, "HSE06-D3(BJ)": 0.44, "ωB97M-V": 0.62, "spread": "0.18 eV (31%)"}, "vibrations": "calculated"}, "log10_rate_of_the_fastest_reaction_per_site_per_second": {"r²SCAN+rVV10": [4.1, 4.1, 4.0], "rev-vdW-DF2": [4.1, 4.1, 4.0], "optB88-vdW": [4.1, 4.1, 4.0], "HSE06-D3(BJ)": [4.1, 4.1, 4.0], "ωB97M-V": [4.1, 4.1, 4.0], "spread": [0.0, 0.0, 0.0]}, "other_reactions": [{"equation": "O–H* + HfCp(NMe₂)₃ → O–Hf(NMe₂)₃* + CpH", "doubts": ["Some of these results are doubtful; see the notes after them."], "r²SCAN+rVV10": {"reaction_energy_with_the_by_product_in_the_gas_eV": -0.67}, "notes_on_the_results": {"doubts": ["Another proposed path, which might be lower, came to nothing in DFT."]}}], "notes_on_the_results": {"doubts": ["One of its paths starts from a minimum at about -1.8 eV in r²SCAN+rVV10, which lies below the bound molecule but wasn't counted as whole. A molecule that settles there is held more firmly, and may face higher barriers, than is given."]}}}, "inhibitor_on_the_clean_surfaces": {"Cu(111)": {"cell": "0.88 nm², 64 atoms before the gas, 4×4 k-points and 510 eV", "whole_molecule": {"held_by": "1 bond between its N and the face's Cu", "shortest_distances_Å": {"its N to the face's Cu": 2.07}, "bader_charge_of_the_bound_molecule_e": 0.04, "binding_energy_eV": {"r²SCAN+rVV10": -0.98, "rev-vdW-DF2": -0.78, "optB88-vdW": -0.84, "spread": "0.20 eV (20%)"}, "vibrations": "calculated", "desorption": {"log10_prefactor_per_second_at_250_C": 16.4, "log10_rate_constant_per_second": {"r²SCAN+rVV10": [6.1, 8.1, 9.4], "rev-vdW-DF2": [8.5, 10.0, 11.0], "optB88-vdW": [7.7, 9.4, 10.5], "spread": [2.4, 1.9, 1.6]}}}, "fastest_reaction_by_r²SCAN+rVV10_at_250_C": {"equation": "pyridine → C₅H₄N* + H*, by C–H scission", "doubts": ["Some of these results are doubtful; see the notes after them."], "sort": "scission of one of its C–H bonds", "lengths_at_its_top_Å": {"C–H, parting": 1.57}, "bader_charge_of_the_gas's_atoms_at_its_end_e": -0.69, "barrier_eV": {"r²SCAN+rVV10": 1.07, "rev-vdW-DF2": 1.16, "optB88-vdW": 1.27, "spread": "0.20 eV (19%)"}, "top_eV": {"r²SCAN+rVV10": 0.09, "rev-vdW-DF2": 0.39, "optB88-vdW": 0.43, "spread": "0.34 eV"}, "reaction_energy_eV": {"r²SCAN+rVV10": -0.76, "rev-vdW-DF2": -0.35, "optB88-vdW": -0.32, "spread": "0.44 eV (58%)"}, "vibrations": "calculated", "log10_prefactor_per_second_at_250_C": 12.6, "notes_on_the_results": {"doubts": ["By r²SCAN+rVV10 at 250 °C its H could return within a second, so its rate holds only if that H is carried off."]}}, "log10_rate_of_the_fastest_reaction_per_site_per_second": {"r²SCAN+rVV10": [1.1, 1.2, 1.3], "rev-vdW-DF2": [-2.3, -1.6, -1.1], "optB88-vdW": [-2.8, -2.0, -1.4], "spread": [3.9, 3.2, 2.7]}}, "SiO₂": {"cell": "1.45 nm², 101 atoms before the gas, 1×1 k-points and 540 eV", "whole_molecule": {"held_by": "1 hydrogen bond between its N and the face's H", "shortest_distances_Å": {"its N to the face's H": 1.55}, "bader_charge_of_the_bound_molecule_e": 0.1, "binding_energy_eV": {"r²SCAN+rVV10": -1.17, "rev-vdW-DF2": -1.15, "optB88-vdW": -1.32, "HSE06-D3(BJ)": -1.28, "ωB97M-V": -1.12, "spread": "0.20 eV (17%)"}, "vibrations": "calculated", "desorption": {"log10_prefactor_per_second_at_250_C": 16.7, "log10_rate_constant_per_second": {"r²SCAN+rVV10": [3.8, 6.3, 7.9], "rev-vdW-DF2": [4.1, 6.5, 8.1], "optB88-vdW": [2.1, 4.9, 6.8], "HSE06-D3(BJ)": [2.5, 5.3, 7.1], "ωB97M-V": [4.4, 6.7, 8.3], "spread": [2.3, 1.8, 1.5]}}}, "reactions": "None was found, of the sorts that are searched."}}, "inhibitor_layers": {"Cu(111)": {"form": "a layer of C₅H₄N from pyridine, held by N–Cu and C–Cu bonds (pyridine → C₅H₄N* + ½ H₂)", "molecules_in_the_cell": 7, "molecules_per_nm2": 4.7, "height_Å": 5.3, "bonds_to_the_face": {"C–Cu": {"for_each_molecule": 1.7, "mean_Å": 2.06}, "N–Cu": {"for_each_molecule": 1.0, "mean_Å": 2.0}}, "share_of_the_face_hidden_from_above": 0.95, "widest_opening_from_above_Å": 1.0, "widest_opening_with_one_missing_Å": 2.7, "energy_of_adding_the_first_eV": {"r²SCAN+rVV10": -0.44, "rev-vdW-DF2": -0.2, "optB88-vdW": -0.22, "spread": "0.24 eV (55%)"}, "loss_by_H₂O": {"equation": "C₅H₄N* + H₂O → pyridine + OH*", "doubts": ["Some of these results are doubtful; see the notes after them."], "top_eV": {"r²SCAN+rVV10": 0.66, "rev-vdW-DF2": 0.75, "optB88-vdW": 0.67, "spread": "0.09 eV (14%)"}, "reaction_energy_with_the_by_product_in_the_gas_eV": {"r²SCAN+rVV10": 0.17, "rev-vdW-DF2": 0.15, "optB88-vdW": 0.19, "spread": "0.04 eV (24%)"}, "vibrations": "calculated", "log10_rate_per_molecule_per_second": {"r²SCAN+rVV10": [-5.6, -4.2, -3.2], "rev-vdW-DF2": [-6.6, -5.0, -3.9], "optB88-vdW": [-5.8, -4.3, -3.3], "spread": [1.0, 0.8, 0.7]}, "notes_on_the_results": {"doubts": ["A stretch of its way has no located saddle, and a higher one may lie there."]}}, "notes_on_the_results": {"doubts": ["At 200 °C, with the inhibitor at 100 Pa and what it gives off at 0.1 Pa, this layer's free energy is about 0.8 eV a cell above that of a layer of 2 molecules, by r²SCAN+rVV10 and a lone molecule's thermal terms. So it would fill only with more of the inhibitor, or less of that gas."]}}, "SiO₂": {"form": "a layer of whole pyridine molecules (pyridine → pyridine*)", "doubts": ["Some of these results are doubtful; see the notes after them."], "molecules_in_the_cell": 3, "molecules_per_nm2": 2.1, "height_Å": 2.8, "hydrogen_bonds": {"the face's O–H to its N": {"for_each_molecule": 1.0, "mean_Å": 1.63}}, "share_of_the_face_hidden_from_above": 0.55, "widest_opening_from_above_Å": 5.6, "widest_opening_with_one_missing_Å": 5.7, "face's_protons_left_in_the_cell": {"O–H": 6}, "energy_of_adding_the_first_eV": {"r²SCAN+rVV10": -1.17, "rev-vdW-DF2": -1.15, "optB88-vdW": -1.32, "HSE06-D3(BJ)": -1.28, "ωB97M-V": -1.12, "spread": "0.20 eV (17%)"}, "notes_on_the_results": {"doubts": ["By r²SCAN+rVV10 this form wouldn't be taken up in 100 s at 100 Pa and then stay for a second, between 100 and 300 °C, so the layer may not form.", "The layer that we call full hides 55% of the face, not counting the face's own groups, and has an opening 5.6 Å wide. One more molecule can be added, and only our criterion on its energy stops the layer there."]}}}, "precursor_on_a_full_layer": {"Cu(111)": {"note": "These take the layer as given, though r²SCAN+rVV10 doesn't show it to stay at 350 °C.", "cell": "1.48 nm², with 178 atoms in the slab and its layer, 2×2 k-points and a cutoff of 510 eV", "not_searched": ["The clean face's reaction HfCp(NMe₂)₃ → Hf(NMe₂)₃* + C₅H₅* wasn't searched here."], "whole_molecule": {"held_by": "no bond or hydrogen bond, going by distances", "shortest_distances_Å": {"its H to an inhibitor's C": 2.56}, "height_of_its_Hf_above_the_undisturbed_layer's_highest_heavy_atom_Å": 4.1, "bader_charge_of_the_bound_molecule_e": 0.0, "binding_energy_eV": {"r²SCAN+rVV10": -0.65, "rev-vdW-DF2": -0.55, "optB88-vdW": -0.82, "spread": "0.27 eV (42%)"}, "vibrations": "estimated", "desorption": {"log10_rate_constant_per_second": {"r²SCAN+rVV10": [12.7, "at once", "at once"], "rev-vdW-DF2": ["at once", "at once", "at once"], "optB88-vdW": [10.7, 12.3, "at once"]}}}, "fastest_reaction_by_r²SCAN+rVV10_at_250_C": {"equation": "HfCp(NMe₂)₃ → C₁₁H₂₂HfN₃* + H*, by C–H scission", "doubts": ["Some of these results are doubtful; see the notes after them."], "sort": "scission of one of its C–H bonds", "lengths_at_its_top_Å": {"C–H, parting": 1.91}, "barrier_eV": {"r²SCAN+rVV10": 2.69, "rev-vdW-DF2": 2.82, "optB88-vdW": 2.8, "spread": "0.13 eV (5%)"}, "reaction_energy_eV": {"r²SCAN+rVV10": 0.71, "rev-vdW-DF2": 0.97, "optB88-vdW": 0.73, "spread": "0.26 eV (37%)"}, "vibrations": "estimated", "log10_prefactor_per_second_at_250_C": 10.7, "notes_on_the_results": {"doubts": ["Its product has a HfC₁₁H₂₂N₃ with no bond to the face or the layer. Whether that would stay wasn't calculated.", "The search moved inhibitors by up to 2.1 Å across the face, and the energies include that. No barrier to those moves was calculated, so the layer may block more than this shows."]}}, "log10_rate_of_the_fastest_reaction_per_site_per_second": {"r²SCAN+rVV10": [-28.3, -23.7, -20.6], "rev-vdW-DF2": [-31.1, -26.0, -22.5], "optB88-vdW": [-27.6, -23.2, -20.2], "spread": [3.5, 2.8, 2.3]}}, "SiO₂": "It wasn't calculated, since this layer isn't shown to stay at any of these temperatures, by any of the methods."}, "precursor_on_a_layer_with_one_molecule_missing": {"Cu(111)": {"note": "These take the layer as given, though r²SCAN+rVV10 doesn't show it to stay at 350 °C.", "cell": "1.48 nm², with 168 atoms in the slab and its layer, 2×2 k-points and a cutoff of 510 eV", "not_searched": ["The clean face's reaction HfCp(NMe₂)₃ → Hf(NMe₂)₃* + C₅H₅* wasn't searched here."], "whole_molecule": {"held_by": "no bond or hydrogen bond, going by distances", "shortest_distances_Å": {"its H to the face's Cu": 2.8}, "height_of_its_Hf_above_the_undisturbed_layer's_highest_heavy_atom_Å": 2.1, "bader_charge_of_the_bound_molecule_e": -0.02, "binding_energy_eV": {"r²SCAN+rVV10": -0.92, "rev-vdW-DF2": -0.73, "optB88-vdW": -1.11, "spread": "0.38 eV (41%)"}, "vibrations": "estimated", "desorption": {"log10_prefactor_per_second_at_250_C": 19.1, "log10_rate_constant_per_second": {"r²SCAN+rVV10": [9.4, 11.3, 12.6], "rev-vdW-DF2": [11.8, "at once", "at once"], "optB88-vdW": [7.2, 9.5, 11.0], "spread": [4.6, null, null]}}}, "fastest_reaction_by_r²SCAN+rVV10_at_250_C": {"equation": "HfCp(NMe₂)₃ → C₁₁H₂₂HfN₃* + H*, by C–H scission", "doubts": ["Some of these results are doubtful; see the notes after them."], "sort": "scission of one of its C–H bonds", "lengths_at_its_top_Å": {"C–H, parting": 2.04}, "barrier_eV": {"r²SCAN+rVV10": 1.58, "rev-vdW-DF2": 1.62, "optB88-vdW": 1.67, "spread": "0.09 eV (6%)"}, "top_eV": {"r²SCAN+rVV10": 0.66, "rev-vdW-DF2": 0.89, "optB88-vdW": 0.56, "spread": "0.33 eV (50%)"}, "reaction_energy_eV": {"r²SCAN+rVV10": 0.28, "rev-vdW-DF2": 0.55, "optB88-vdW": 0.21, "spread": "0.34 eV (121%)"}, "vibrations": "estimated", "log10_prefactor_per_second_at_250_C": 11.6, "notes_on_the_results": {"doubts": ["By r²SCAN+rVV10 at 250 °C its H could return within a second, so its rate holds only if that H is carried off.", "Its product has a HfC₁₁H₂₂N₃ with no bond to the face or the layer. Whether that would stay wasn't calculated."]}}, "log10_rate_of_the_fastest_reaction_per_site_per_second": {"r²SCAN+rVV10": [-11.0, -9.6, -8.6], "rev-vdW-DF2": [-13.8, -11.9, -10.5], "optB88-vdW": [-9.8, -8.7, -7.9], "spread": [4.0, 3.2, 2.6]}}, "SiO₂": "It wasn't calculated, since this layer isn't shown to stay at any of these temperatures, by any of the methods."}, "comparison": {"about": "These are calculated steps on ideal slabs, and no forecast of whether or where a film grows, even where the methods agree. A rule that we built on such steps called 22 of 50 published cases of selective deposition rightly (44%), where always saying “no selectivity” gets 25. What follows comes from the same states as the rates above. The precursor's uptake is how often an empty site gains it for at least a second. Where the bound molecule stays that long, every collision is assumed to count, less any that a calculated saddle before that state turns back. Otherwise it's the collisions times the chance of its likeliest reaction that leaves its central atom there. It has a range where a product can fall back or carry that atom off, or where the whole molecule, if it ignored its neighbours, would fill most sites but leaves within a second, as the further step that uses that state up takes a second or no time. Where r²SCAN+rVV10 has a by-product leave within that second, its calculated exit is the further step, and gives no range. By our own criterion the inhibitor stays where a lone molecule takes the layer's form within 100 s at 100 Pa, and then can't return to the gas within a second. A form that loses an H to a metal, or an acidic one to a bare metallic nitride's N or a metal's adsorbed O (whose hop to the metal is assumed), stays instead unless it's over 0.2 eV uphill in free energy, with that H adsorbed or gone as H₂ at 0.1 Pa, and always where we lack the H's energy. The layer is then taken to be complete, unless heat removes one of its molecules, or takes one over the top of a scission on a metal (other than a β hydrogen's), within a second, which may only thin it, and the precursor then has no rate. Nor has it where a form that wouldn't last crosses such a top, or loses one of two fragments other than H, sooner than it returns to the gas. Otherwise, where no form stays the surface is taken to be clean, though a few molecules may still break there, and where only another form does, whose layer wasn't calculated, the precursor has no rate. A layer is full by our own cut-off on what a further molecule gains, and a missing molecule's site is as it was before the inhibitor came. Further bonds, cross-links and reactions of a molecule's leftover ligands are left out, and only a few sorts of loss were searched. A form that has given off a by-product is assumed not to return, though on a hydroxylated oxide it might, by taking a neighbouring OH's proton.", "the_inhibitor's_fate": {"Cu(111)": {"note": "These leave out its decomposition, which has no calculated rate.", "r²SCAN+rVV10": ["stays but may not fill its layer", "stays only if its by-product can't return", "doesn't stay"], "rev-vdW-DF2": ["doesn't stay", "doesn't stay", "doesn't stay"], "optB88-vdW": ["doesn't stay", "doesn't stay", "doesn't stay"]}, "SiO₂": {"r²SCAN+rVV10": ["doesn't stay", "doesn't stay", "doesn't stay"], "rev-vdW-DF2": ["doesn't stay", "doesn't stay", "doesn't stay"], "optB88-vdW": ["doesn't stay", "doesn't stay", "doesn't stay"], "HSE06-D3(BJ)": ["doesn't stay", "doesn't stay", "doesn't stay"], "ωB97M-V": ["doesn't stay", "doesn't stay", "doesn't stay"]}}, "log10_of_the_precursor's_uptake_on_Cu(111)_over_that_on_SiO₂": {"without the inhibitor": {"r²SCAN+rVV10": [0.0, -0.1, -0.8], "rev-vdW-DF2": [-1.6, -2.5, -3.1], "optB88-vdW": [-0.1, -0.8, -1.6], "spread": [1.6, 2.4, 2.3]}}, "at_250_C": {"the inhibitor": "By r²SCAN+rVV10, on Cu(111) the inhibitor stays only if its by-product can't return, and on SiO₂ it doesn't stay. On Cu(111) the layer's form lasts only if the H that it loses is carried off. On Cu(111) the full layer's free energy is about 1.2 eV a cell above that of the clean face, with its by-product at 0.1 Pa, so it may not fill. On Cu(111) no rate is given for the layer's loss by heat. By rev-vdW-DF2 and optB88-vdW, on Cu(111) it doesn't stay.", "without the inhibitor": "By r²SCAN+rVV10, on Cu(111) the precursor is taken up by reacting (HfCp(NMe₂)₃ → C₁₁H₂₂HfN₃* + H*, by C–H scission), at about 10^4 s⁻¹. On Cu(111) that holds only if the H that it loses doesn't return, which is unlikely unless it reacts further, as the step is uphill in free energy even with that H gone as H₂. On SiO₂ the precursor is taken up by reacting (O–H* + HfCp(NMe₂)₃ → O–Hf(C₅H₅)(NMe₂)₂* + HNMe₂), at about 10^4 s⁻¹. Its calculated uptake is within tenfold on the two by r²SCAN+rVV10 and optB88-vdW, but at least tenfold faster on SiO₂ by rev-vdW-DF2. It's over 1 s⁻¹ on both by all 3 methods."}}, "run_times": {"about": "Measured hours of all the calculations that this pair draws on, most of which other records share. A card is a GPU.", "programs": ["dft", "dft", "PET-MAD-S 1.6.0", "dft-python", "simple-dftd3 1.7"], "r²SCAN+rVV10": {"core_hours": 1714.56, "card_hours": 0.39}, "rev-vdW-DF2": {"core_hours": 198.37}, "optB88-vdW": {"core_hours": 206.84}, "HSE06-D3(BJ)": {"core_hours": 2.58, "card_hours": 0.11}, "ωB97M-V": {"core_hours": 16.63, "card_hours": 0.24}, "searches, and other runs": {"core_hours": 626.54, "card_hours": 0.21}}}